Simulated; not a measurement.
{"formula": "Cs2PbI4", "space_group": "C2/m", "property": "refractive index and optical absorption", "method": {"name": "r²SCAN with spin–orbit coupling, by independent particles, with the shift that would give HSE06's gap without the coupling, and without excitons, local fields or phonons", "program": "dft", "known_error": "In our tests it missed 15 measured gaps of compounds of Tl, Pb or Bi by 0.4 eV on average, mostly too low, and eight refractive indices were 4% too high."}, "notes": ["Each transition is smeared by 0.1 eV, which limits how well an onset is placed.", "If this is a halide perovskite, its gap with the coupling is far too narrow: in our tests by 0.5 eV with germanium, and in static cubic cells by 1.1 to 2.1 with tin and 1.5 with lead.", "The remaining notes are on the crystal's structure and ground state.", "Without spin–orbit coupling, the gap in r²SCAN+rVV10 of a halide of Tl or Pb is typically about 10% too narrow.", "With spin–orbit coupling a gap in r²SCAN+rVV10 is usually too narrow, so it needn't be nearer the real one than the gap without."], "values": {"refractive_index_at_long_wavelengths": 2.11, "electronic_permittivity": 4.45, "refractive_index_at_589_nm": 2.28, "refractive_index_at_589_nm_by_polarisation": {"at 13° from a": 2.22, "at 12° from c": 2.27, "along b": 2.35}, "birefringence_at_long_wavelengths": 0.081, "birefringence_at_589_nm": 0.125, "abbe_number": null, "onset_of_direct_absorption_at_1_per_μm_eV": 2.68, "onset_above_band_gap_eV": 0.17, "onset_of_direct_absorption_at_10_per_μm_eV": 3.05, "direct_absorption_at_589_nm_per_μm": 0, "efficiency_of_an_ideal_solar_cell_0.5_μm_thick_by_direct_absorption_percent": 8.3}, "structure": {"cell": {"a": 14.594, "b": 4.865, "c": 10.219, "beta": 115.31}, "sites": [["Cs", "4i", 0.3429, 0, 0.3313], ["Pb", "2a", 0, 0, 0], ["I", "4i", 0.0642, 0, 0.3434], ["I", "4i", 0.3416, 0, 0.9491]], "relaxed_in": "r²SCAN+rVV10", "starting_structure": "a calculated one from the Alexandria database"}, "ground_state": {"method": "r²SCAN+rVV10", "program": "dft", "energy_above_hull_meV_per_atom": 20, "magnetic_order": "none"}, "notes_on_the_results": {"notes": ["Every transition is moved up by 0.37 eV, which without the coupling would make the least direct gap 3.34 eV, as in HSE06. The coupling narrows r²SCAN's least direct gap by 0.66 eV, to 2.31 eV, which the shift makes 2.68 eV. It narrows r²SCAN's band gap by 0.63 eV, and the same change turns the 3.15 eV in HSE06 into 2.52 eV.", "The polarisations' onsets lie close together: their spread, from where one reaches 1 per μm to where all do, is 0.04 eV.", "Up to 10 eV, the mean ε₂, smoothed by 0.1 eV, has peaks of 3.8 at 3.7 eV, 4.2 at 4.8 eV and 4.1 at 7.7 eV.", "The mean index rises by 0.2118 from 656 to 486 nm, for an Abbe number of 6.0, which doesn't count, since the crystal absorbs at or near those wavelengths.", "Sunlight (AM1.5G) offers 6.0 mA/cm² above the band gap of 2.52 eV, of which a film 500 nm thick on a mirror, with no reflection at its front, absorbs 4.1 by direct transitions. With only the radiative loss of a perfect absorber with that gap, a film's efficiency would be 8.3%.", "Without the coupling, by the same functional and shift, absorption would reach 1 per μm at 3.34 eV, which is 0.19 eV above its band gap of 3.15 eV; the spread between polarisations would be 0.27 eV; the index at 589 nm would be 2.17; the Abbe number would be 12.6; a film's efficiency would be 1.8%."]}, "run_times": {"this_property": ["r²SCAN single point, 2 runs (7 atoms): 10 s (30 k-points) and 17 s (120 k-points) on 4 vCPUs (Intel Xeon).", "r²SCAN single point with band energies, 3 runs (7 atoms, 30 k-points): from 13 s (bands at 15 k-points) to 31 s (bands at 90 k-points) on 4 vCPUs (Intel Xeon), summing to 69 s.", "HSE06 single point with band energies (7 atoms, 30 k-points, bands at 6 k-points): 51 s on 16 vCPUs (Intel Xeon).", "r²SCAN+SOC single point with band energies (7 atoms, 30 k-points, with a search for the band edges over many further k-points): 25 s on 16 vCPUs (Intel Xeon).", "r²SCAN+SOC single point with independent-particle optics (7 atoms, 36 k-points, 972-point k-mesh for the optics, 208 bands): 8.2 min on 16 vCPUs (Intel Xeon).", "r²SCAN single point with independent-particle optics (7 atoms, 36 k-points, 972-point k-mesh for the optics, 104 bands): 56 s on 16 vCPUs (Intel Xeon).", "r²SCAN single point with independent-particle optics (7 atoms, 54 k-points, 104 bands, k·p interpolation between the k-points): 73 s on 4 vCPUs (Intel Xeon).", "Together these used 3.0 vCPU-hours."]}}